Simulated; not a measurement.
{"property": "how strain changes a hop's barrier", "host": "3C-SiC", "formula": "SiC", "defect": "an interstitial Mg", "symbol": "Mg_i", "method": "Plane-wave PAW DFT, in a supercell of 256 sites with one k-point away from Γ, Gaussian smearing of 0.01 eV and no symmetry, at 0 K and without vibrations, dispersion or spin–orbit coupling. The starts are the lowest form and the highest saddle of the lowest path for long-range travel that a search with elastic bands had found in r²SCAN, without strain and with an older build. r²SCAN relaxed the atoms to 0.005 eV/Å without strain, and to 0.01 at each strain of the series. The saddle, to twice those forces, came from a minimum-mode search that tested its curvature and order once but not its ends, and was mostly followed by relaxations across that mode and our own Newton steps along it. HSE06 and PBEsol each moved the atoms again, without strain. Each method has its own lattice and elastic constants, and its cutoff's middle is 450 eV in r²SCAN, 390 eV in HSE06 and 390 eV in PBEsol. Each relaxed cell was searched for lower electronic states. A strained one starts from the unstrained structure and magnetic order, so another form may come lower under strain. Dipoles come from the stress less the perfect supercell's, averaged over the defect's own symmetry. Charged formation energies have Kumagai and Oba's correction, with r²SCAN's static permittivity and its slope in the strain. Their dipoles take the band edge's own slope, in place of the program's estimated offset. A barrier is a plain difference of energies.", "known_error": "This kind missed its check against measurements. The main methods missed five measured migration volumes, all small, by 93% of their mean size on average. Only one was in a host with a gap, germanium, where r²SCAN has the right sign but over twice the size. No saddle's anisotropy was checked. A migration volume can depend on the supercell's size, mostly in oxides and Ge. In r²SCAN a larger supercell changed 13 of 77 migration volumes by over 10% and 0.5 Å³, with a median of 19% among those. Ten of them were among the 32 in oxides, and two among the five in Ge.", "definitions": "Strain and stress are positive in tension. The conventional cell's a lies along x and its b in the plane of x and y, and tensors are listed as xx, yy, zz, yz, xz and xy. The elastic dipole is minus the formation energy's slope in the strain, with the atoms' chemical potentials fixed. The relaxation volume is that energy's slope in the pressure, where 1 Å³ is 6.24 meV/GPa. It's the crystal's change of volume at a fixed number of sites. An atom's listed neighbours are only its nearest, and may leave out bonds that are over about a tenth longer. A charged defect's values depend on where its electrons go, and have the Fermi level tied to the valence band's top unless they name the conduction band. Where a strain splits either edge, dipoles and slopes take its mean. The barrier is the saddle's energy over the lowest form's, which needn't lie beside it, and leaves out the defect's formation. The migration dipole is the saddle's less the mean over the lowest form's orientations, and a positive migration volume means that pressure raises the barrier. Under biaxial strain the crystal is a film on the named plane with a free face, and under uniaxial stress a bar along the named direction with free sides, both by linear elasticity. Slopes are for the printed orientation under each equivalent plane or direction. The series takes at each sign the one that lowers the energy most, as if the defect could turn, and does so for the form and the saddle separately, so it gives the easiest copy of this hop, which needn't be enough for long-range travel. The barrier's slopes hold only while a strain splits the lowest form's orientations by less than kT.", "notes": ["This charge needn't be the stable one at a given Fermi level."], "host_crystal": {"space_group": "F-43m", "a_b_c_Å": {"r²SCAN": [4.357, 4.357, 4.357], "HSE06": [4.349, 4.349, 4.349], "PBEsol": [4.356, 4.356, 4.356]}, "volume_per_atom_Å3": {"r²SCAN": 10.34, "HSE06": 10.28, "PBEsol": 10.33}, "bulk_modulus_GPa": {"r²SCAN": 226, "HSE06": 232, "PBEsol": 221}, "elastic_constants_in_r²SCAN_GPa": {"C11": 413, "C12": 133, "C44": 260}, "band_gap_eV": {"r²SCAN": 1.72, "HSE06": 2.22, "PBEsol": 1.24}, "gap_under_pressure_meV_per_GPa": {"r²SCAN": -2.8, "HSE06": -2.6, "PBEsol": -4.0}}, "lowest_form": {"charge": 2, "net_spin_μB": 0, "structure_in_r²SCAN": {"point_group_within_0.04_Å": "-43m", "in_words": "One Mg lies between the sites, with 4 C at 1.94 Å and 6 Si at 2.36 Å.", "nearest_atoms_Å": ["Mg 0.00 0.00 0.00", "C -1.12 -1.12 -1.12", "C 1.12 1.12 -1.12", "C 1.12 -1.12 1.12", "C -1.12 1.12 1.12", "Si 0.00 0.00 2.36", "Si 0.00 0.00 -2.36", "Si 0.00 -2.36 0.00", "Si 2.36 0.00 0.00", "Si -2.36 0.00 0.00", "Si 0.00 2.36 0.00"]}, "Bader_charges_and_volumes_in_r²SCAN": "Mg +1.63 e and 3.7 Å³; the perfect host's C -2.89 e and 16.4 Å³; the perfect host's Si +2.89 e and 4.2 Å³", "elastic_dipole_eV": {"r²SCAN": [19.2, 19.2, 19.2, 0.0, 0.0, 0.0], "HSE06": [18.8, 18.8, 18.8, 0.0, 0.0, 0.0], "PBEsol": [18.8, 18.8, 18.8, 0.0, 0.0, 0.0]}, "relaxation_volume_Å3": {"r²SCAN": 13.6, "HSE06": 13.0, "PBEsol": 13.6}, "relaxation_volume_with_the_Fermi_level_at_the_conduction_band_Å3": {"r²SCAN": 12.7, "HSE06": 12.1, "PBEsol": 12.3}}, "saddle": {"charge": 2, "net_spin_μB": 0, "structure_in_r²SCAN": {"point_group_within_0.04_Å": "3m", "in_words": "One Mg lies between the sites, with 3 C at 1.94 Å, 3 Si at 2.15 Å and 1 Si at 2.72 Å. The host's other largest moves are Si by 0.36 Å, Si by 0.36 Å and Si by 0.36 Å.", "nearest_atoms_Å": ["Mg 0.00 0.00 0.00", "C -0.51 -1.80 -0.51", "C 1.80 0.51 -0.51", "C -0.51 0.51 1.80", "Si 0.73 -0.73 -1.88", "Si -1.88 -0.73 0.73", "Si 0.73 1.88 0.73", "Si -1.57 1.57 -1.57"]}, "Bader_charges_and_volumes_in_r²SCAN": "Mg +1.63 e and 4.0 Å³", "elastic_dipole_eV": {"r²SCAN": [21.5, 21.5, 21.5, 6.8, -6.8, 6.8], "HSE06": [20.9, 20.9, 20.9, 6.8, -6.8, 6.8], "PBEsol": [20.9, 20.9, 20.9, 6.4, -6.4, 6.4]}, "relaxation_volume_Å3": {"r²SCAN": 15.2, "HSE06": 14.4, "PBEsol": 15.1}, "relaxation_volume_with_the_Fermi_level_at_the_conduction_band_Å3": {"r²SCAN": 14.3, "HSE06": 13.6, "PBEsol": 13.8}}, "hop": {"largest_moves_between_its_ends": "Mg by (-1.1, 1.1, -1.1) Å", "barrier_eV": {"r²SCAN": 2.59, "HSE06": 2.61, "PBEsol": 2.44}, "migration_dipole_eV": {"r²SCAN": [2.3, 2.3, 2.3, 6.8, -6.8, 6.8], "HSE06": [2.1, 2.1, 2.1, 6.8, -6.8, 6.8], "PBEsol": [2.1, 2.1, 2.1, 6.4, -6.4, 6.4]}, "migration_volume_Å3": {"r²SCAN": 1.6, "HSE06": 1.5, "PBEsol": 1.5}, "slopes_of_the_barrier": {"meV_per_%_of_biaxial_strain": {"(0 0 1), (0 1 0), (1 0 0)": {"r²SCAN": -31, "HSE06": -28, "PBEsol": -27}}, "meV_per_%_of_strain_under_uniaxial_stress": {"[1 1 0], [1 0 -1], [0 1 1]": {"r²SCAN": -80, "HSE06": -79, "PBEsol": -75}, "[1 -1 0], [0 1 -1], [1 0 1]": {"r²SCAN": 48, "HSE06": 49, "PBEsol": 46}}}, "classical_rates_with_an_assumed_prefactor_of_1e13_per_s": {"at_400_°C": {"log10_of_hops_per_s": {"r²SCAN": -6.4, "HSE06": -6.6, "PBEsol": -5.3}, "factor_at_1_GPa_of_pressure": {"r²SCAN": 0.84, "HSE06": 0.85, "PBEsol": 0.85}, "range_of_the_methods_in_decades": 1.3}, "at_1000_°C": {"log10_of_hops_per_s": {"r²SCAN": 2.7, "HSE06": 2.7, "PBEsol": 3.3}, "factor_at_1_GPa_of_pressure": {"r²SCAN": 0.91, "HSE06": 0.92, "PBEsol": 0.92}, "range_of_the_methods_in_decades": 0.7}}}, "agreement_of_the_methods": "Each of the defect's volumes and slopes has 3 methods. Of the 8 that aren't close to zero, they agree on every sign, and their range is a median 5% of the largest size.", "series_in_r²SCAN": {"hydrostatic_pressure": {"volume_change_%": [-1.5, 0.0, 1.5], "pressure_GPa": [3.5, 0.0, -3.29], "lowest_form": {"mean_distance_from_Mg_to_its_4_nearest_C_Å": [1.935, 1.944, 1.954]}, "saddle": {"mean_distance_from_Mg_to_its_3_nearest_C_Å": [1.93, 1.941, 1.952]}, "barrier_eV": [2.628, 2.594, 2.56]}, "biaxial_strain_on_(0 0 1)_unless_another_is_named": {"strain_%": [-2.0, -1.0, 0.0, 1.0, 2.0], "stress_GPa": [-9.86, -4.76, 0.0, 4.44, 8.59], "volume_change_per_unit_strain": 1.35, "lowest_form": {"mean_distance_from_Mg_to_its_4_nearest_C_Å": [1.927, 1.936, 1.944, 1.953, 1.962]}, "saddle": {"mean_distance_from_Mg_to_its_3_nearest_C_Å": [1.921, 1.931, 1.941, 1.951, 1.962]}, "barrier_eV": [2.639, 2.621, 2.594, 2.559, 2.517]}, "uniaxial_stress_along_[1 1 0]_unless_another_is_named": {"strain_%": [-1.0, 0.0, 1.0], "stress_GPa": [-5.02, 0.0, 4.75], "volume_change_per_unit_strain": 0.72, "lowest_form": {"mean_distance_from_Mg_to_its_4_nearest_C_Å": [1.94, 1.944, 1.949]}, "saddle": {"direction": ["[1 -1 0]", null, "[1 1 0]"], "mean_distance_from_Mg_to_its_3_nearest_C_Å": [1.938, 1.941, 1.949]}, "barrier_eV": [2.543, 2.594, 2.514]}}, "run_times": ["r²SCAN relaxation and search for lower states of the perfect supercell, in the DFT code (256 atoms): 128 s on 8 vCPUs (AMD EPYC).", "r²SCAN relaxation and search for lower states, in the DFT code (257 atoms): 201 s on 8 vCPUs (AMD EPYC).", "r²SCAN relaxations and searches for lower states under strain of the perfect supercell, in the DFT code, 4 runs (256 atoms): 185 to 391 s each on 8 vCPUs (AMD EPYC).", "r²SCAN relaxations and searches for lower states under strain, in the DFT code (257 atoms): 1,312 s on 8 vCPUs (AMD EPYC).", "r²SCAN saddle search and search for lower states, in the DFT code (257 atoms): 708 s on 8 vCPUs (AMD EPYC).", "r²SCAN saddle searches and searches for lower states under strain, in the DFT code (257 atoms): 1,808 s on 8 vCPUs (AMD EPYC).", "HSE06 relaxation and search for lower states of the perfect supercell, in the DFT code (256 atoms): 32 s on one H200.", "HSE06 relaxation and search for lower states, in the DFT code (257 atoms): 25 s on one H200.", "HSE06 saddle search and search for lower states, in the DFT code (257 atoms): 34 s on one H200.", "PBEsol relaxation and search for lower states of the perfect supercell, in the DFT code (256 atoms): 73 s on 8 vCPUs (AMD EPYC).", "PBEsol relaxation and search for lower states, in the DFT code (257 atoms): 108 s on 8 vCPUs (AMD EPYC).", "PBEsol saddle search and search for lower states, in the DFT code (257 atoms): 130 s on 8 vCPUs (AMD EPYC)."]}